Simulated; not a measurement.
{"formula": "Co3Rh4O12", "space_group": "Im-3", "property": "band gap", "method": {"name": "HSE06, without phonons or spin–orbit coupling", "program": "dft", "known_error": "In our tests HSE06 and r²SCAN disagreed on which magnets are half-metals, as on Co₂MnSi and Co₂FeSi, and we have no test of one spin's gap against measurement."}, "notes": ["HSE06 exaggerates a metal's splitting of the spins, and can make a half-metal of one that really has no such gap, or no moments.", "The calculation keeps the crystal's symmetry, so it could miss a gap that needs orbitals or charges to order, or atoms to pair.", "Spin–orbit coupling, which is left out, can open a gap in a partly filled 4d or 5d shell.", "An atomic sphere holds only a third to three quarters of a 4d or 5d ion's spin.", "The remaining notes are on the crystal's structure and ground state.", "A non-collinear magnetic order, of which none was calculated, may be lower.", "r²SCAN+U can choose the wrong magnetic order, or give one to a crystal that really has none."], "caution": "The crystal's structure or ground state is in some doubt; see the notes after the results.", "values": {"band_gap_eV": 0.0, "gap_of_one_spin_eV": 2.06, "sizes_of_the_largest_moments_within_atomic_spheres_μB": {"Co": 1.76, "Rh": 0.39, "O": 0.11}}, "structure": {"cell": {"a": 7.34}, "sites": [["Co", "6b", 0, 0.5, 0.5], ["Rh", "8c", 0.25, 0.25, 0.25], ["O", "24g", 0, 0.1766, 0.3216]], "relaxed_in": "r²SCAN+U (U = 2.3 eV on Co)", "starting_structure": "a calculated one from the Alexandria database"}, "ground_state": {"method": "r²SCAN+U", "program": "dft", "energy_above_hull_meV_per_atom": 123, "band_gap_eV": 0.0, "magnetic_order": "ferrimagnetic"}, "notes_on_the_results": {"notes": ["It is a half-metal in HSE06: the majority spin has a gap of 2.06 eV, with the Fermi level about 0.9 eV above the gap's lower edge.", "In r²SCAN+U it is a half-metal too.", "The remaining notes are on the crystal's structure and ground state.", "In its magnetic order, a distortion strains the crystal by up to 0.3%, which is averaged out in the structure that is given.", "The crystal comes out as a metal with its U, which suits insulators: a U favours moments, and an order of charges or orbitals that would open a gap can be missed.", "The ground state leaves out spin–orbit coupling, which is strong on Rh, and can change or remove the moments, and with them the order and any gap."]}, "run_times": {"this_property": ["HSE06 single point with band energies, 2 runs (19 atoms, 96 k-points, bands at 8 k-points, spin-polarised): 1.9 to 2.8 min each on 16 vCPUs.", "PBEsol+U single point, 2 runs (19 atoms, 16 k-points, spin-polarised): 7 to 8 s each on 4 vCPUs (AMD EPYC).", "PBEsol+U search for the lowest filling of the orbitals (19 atoms, 16 k-points, spin-polarised, light settings): 87 s on 4 vCPUs (AMD EPYC).", "Together these used 81 vCPU-minutes."]}}